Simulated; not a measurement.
{"formula": "Hf2O(PO4)2", "space_group": "C2/m", "property": "Bader charges", "method": {"name": "r²SCAN, with Bader's analysis of the density", "program": "our DFT code", "known_error": "In our tests on over 100 crystals, our DFT code's and VASP's mean charges of an element differed by 0.01 e in the median, and by about 0.3 e at most, in perchlorates, where our DFT code's match a calculation with all the electrons."}, "notes": ["Sites are numbered by element in the order of the structure's list, and are given only where an element's atoms differ by 0.05 e or more.", "A Bader charge is not an oxidation state: in a salt it's usually smaller, and in an alloy it also counts how the atoms share the space.", "Our own script averages the atoms' charges, and gives any maximum of the density on a bond between two like atoms of a non-metal or metalloid to those atoms.", "The values leave out spin–orbit coupling.", "The remaining notes are on the crystal's structure and ground state.", "The gap in r²SCAN is typically 20 to 30% too narrow, by our tests."], "structure": {"cell": {"a": 13.692, "b": 6.59, "c": 10.075, "beta": 131.69}, "sites": [["Hf", "4i", 0.0571, 0, 0.4028], ["Hf", "4i", 0.3158, 0, 0.8649], ["P", "4i", 0.1698, 0, 0.0427], ["P", "4i", 0.4075, 0, 0.6639], ["O", "4i", 0.0327, 0, 0.8566], ["O", "4i", 0.1142, 0, 0.6565], ["O", "4i", 0.2667, 0, 0.5963], ["O", "4i", 0.2732, 0, 0.025], ["O", "4i", 0.4847, 0, 0.8668], ["O", "8j", 0.0696, 0.3108, 0.3965], ["O", "8j", 0.1849, 0.1899, 0.1422]], "relaxed_in": "r²SCAN", "starting_structure": "a calculated one from the Materials Project"}, "values": {"mean_charges_e": {"Hf": 2.82, "P": 3.91, "O": -1.5}, "charges_of_unlike_sites_e": {"O1": -1.51, "O2": -1.32, "O3": -1.53, "O4": -1.51, "O5": -1.52, "O6": -1.52, "O7": -1.51}, "mean_basin_volumes_Å3": {"Hf": 10.0, "P": 2.7, "O": 15.8}}, "ground_state": {"method": "r²SCAN", "program": "our DFT code", "energy_above_hull_meV_per_atom": 0, "magnetic_order": "none"}, "run_times": {"this_property": ["Our DFT code, r²SCAN single point with Bader charges (26 atoms, 108 k-points): 20 s on 16 vCPUs (AMD EPYC)."]}}